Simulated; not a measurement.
{"material": "amorphous SiO₂/largely crystalline HfO₂ with an oxide layer of 50% Tb and 50% Ti", "family": "dipole layers between amorphous silica and largely crystalline hafnia", "design": {"dopant": "Tb", "codopant": "Ti", "share": 50}, "added_cations_1e14_per_cm2": {"Tb": 3.63, "Ti": 3.63}, "method": "Learned potentials made this structure. NEP89 quenched the two films, and PET-MAD relaxed them, and then, with every mass set to 25 u, melted the middle of the stack at 5000 K, held it at 3200 K for 4.5 ps, cooled it to 1400 K in 9 ps and then to 100 K, and relaxed it. r²SCAN in our DFT code at 500 eV (PAW, Γ point, dipole correction) then relaxed it for up to 12 steps, towards 0.12 eV/Å. Atoms tagged 0 stayed where the potentials put them, and those tagged 2 moved as one body. The undoped stacks' and crystalline oxides' values were calculated beforehand in our DFT code, with the same PAW files. A threshold shift is the vacuum step of a blank, which is the same stack with a layer of HfO₂, less this stack's. The learned potential is poor for open 4f shells, so it melted Y in place of Tb, and only the DFT relaxation tells the two apart. There Tb is trivalent, with its 4f electrons held in the core, so their levels are left out of the gap.", "check_against_measurements": "This method missed its check: for six elements, differences between mean shifts were 0.32 V off, where 0.25 was allowed and predicting no change gives 0.44. That supports a large change's direction, and not its size. The other quantities are unchecked. No measured shift was compared for Tb. Measured with Ti alone, in other stacks: about +0.25 V for 1 nm of its oxide (Maeng et al., Applied Physics Letters 96, 082905, 2010).", "limits": "There is no silicon channel, gate metal or fixed charge, and the layer was put at the interface by hand. The potentials have no explicit long-range electrostatics. PET-MAD's energies favour large dipoles more than r²SCAN's do, so it probably exaggerates differences between layers. The slab's free faces can set its gap. The melt's height is fixed by an assumed volume for each oxide, which the added thickness mostly repeats.", "note": "This is one small glass. Its step scatters from glass to glass by 0.6 to 1.2 V, depending on the layer, so only the mean of many is a prediction. A state's shares are as our DFT code divides it among the atoms, and another division would give other shares.", "caution": "Some of these results are doubtful; see the notes after them.", "zero_of_the_shifts": "The blank only adds HfO₂ to HfO₂, which should shift nothing, yet its vacuum step lies 0.26 ± 0.05 V from that of the stack with no layer, for an unknown cause. So the zero of these shifts is unsure by about that much, and those from the blank were mostly more negative than the measured ones. This layer's mean shift is negative from the blank and positive from the stack with no layer, so the calculation doesn't show which way it moves a threshold.", "threshold_shift_of_all_cells_V": {"mean": -0.234, "standard_error": 0.068, "cells": 128, "mean_from_the_stack_with_no_layer": 0.031}, "r2SCAN": {"vacuum_step_hafnia_less_silica_eV": -0.616, "slab_gap_eV": 3.216, "highest_filled_state_shares": {"Si": 0.0, "O": 0.94, "Hf": 0.05, "Ti": 0.0, "Tb": 0.0}, "lowest_empty_state_shares": {"Si": 0.01, "O": 0.23, "Hf": 0.0, "Ti": 0.75, "Tb": 0.01}, "threshold_shift_V": -0.632, "largest_force_left_eV_per_angstrom": 0.11, "dopants": {"Tb": {"effective_coordination_number": 4.95, "oxygen_bond_angstrom": 2.254, "share_of_its_oxygens_on_Si": 0.5, "share_of_its_oxygens_on_Hf": 0.44}, "Ti": {"effective_coordination_number": 4.1, "oxygen_bond_angstrom": 1.859, "share_of_its_oxygens_on_Si": 0.5, "share_of_its_oxygens_on_Hf": 0.25}}, "Si_O_Si_bridges": 41, "oxygens_on_one_Si": 14, "O_O_bonds": 0}, "structure_from_the_learned_potentials": {"cell_angstrom": [10.5, 10.5, 29.0], "elements": "Si O O O O O O Si O Si O O Si O Si Si O O O O O O O Si O Si Si Si O Si O O Si O Si O O O Si Si O O O O O O Si Si O O O O O O Si Si O O O O O Si Si O O O O Si O Si O Si Hf O O Hf O O Hf Hf Hf O O Hf O O Hf O O O O O O Hf Hf O O Hf O O O O O O O O Hf O O Hf O O Hf Hf O O Hf O O O O O O Hf O Hf O O O Hf O O O Hf Hf Hf Hf O O O O O Hf Hf O O O O Ti Ti Tb O Tb O O O Tb O O O O O Ti O Ti Tb", "tags": "1110101010101110100110010101011000111110100101100001110011010011010000012111122211122211212122121112111211122212212212112221211112122121212122221111111111111111111111", "positions_angstrom": [[6.758, 2.851, 14.064], [3.925, 8.503, 10.179], [1.528, 4.316, 11.943], [4.388, 4.452, 6.076], [2.421, 6.808, 11.654], [7.135, 4.186, 6.008], [1.28, 1.639, 12.209], [8.097, 5.47, 6.384], [4.624, 3.138, 11.192], [2.338, 1.19, 5.82], [6.104, 1.416, 9.785], [5.652, 2.505, 7.453], [5.268, 7.703, 9.68], [7.831, 6.28, 10.174], [5.576, 9.004, 16.696], [0.326, 8.301, 8.445], [9.658, 10.353, 13.039], [5.387, 7.601, 8.053], [7.51, 8.94, 6.986], [9.795, 3.224, 11.402], [2.803, 2.375, 14.697], [2.685, 3.723, 7.788], [7.8, 0.941, 7.577], [0.889, 2.944, 11.317], [9.202, 10.196, 5.431], [8.288, 2.726, 11.248], [0.176, 9.542, 5.762], [2.173, 5.572, 12.728], [9.549, 5.746, 5.683], [4.641, 1.722, 10.482], [4.994, 8.023, 15.602], [5.148, 8.707, 5.791], [6.307, 1.23, 8.225], [0.181, 9.492, 7.377], [2.463, 8.219, 10.808], [5.854, 4.212, 14.168], [9.33, 8.194, 9.103], [5.235, 6.347, 10.538], [7.423, 5.036, 9.141], [5.132, 10.328, 6.048], [9.859, 7.492, 19.444], [1.743, 5.409, 5.848], [5.978, 4.854, 8.289], [3.662, 5.129, 13.28], [0.517, 6.892, 7.655], [3.486, 1.642, 9.37], [5.385, 0.246, 12.922], [0.481, 6.482, 6.081], [0.49, 7.967, 5.295], [2.345, 2.781, 5.362], [3.814, 0.568, 5.502], [6.641, 8.571, 9.961], [1.438, 8.369, 9.576], [7.394, 3.196, 12.54], [2.765, 4.144, 6.218], [6.256, 7.944, 6.723], [7.603, 3.685, 10.069], [8.319, 1.087, 11.173], [8.501, 5.274, 7.959], [4.582, 0.501, 11.557], [6.557, 0.323, 5.385], [7.849, 10.387, 6.316], [8.344, 10.204, 12.088], [6.827, 8.489, 17.628], [1.267, 0.123, 5.19], [1.198, 2.709, 9.716], [5.297, 0.058, 7.673], [2.272, 2.344, 8.533], [1.971, 1.234, 7.403], [5.749, 4.013, 6.899], [7.004, 6.656, 6.104], [8.123, 7.922, 10.129], [10.022, 2.266, 23.374], [7.315, 7.623, 20.136], [0.48, 3.964, 15.652], [0.527, 5.802, 19.699], [1.949, 9.343, 18.397], [3.624, 4.015, 23.801], [2.181, 7.513, 22.279], [4.772, 5.763, 23.367], [0.903, 5.899, 16.17], [9.894, 4.088, 20.032], [4.967, 2.669, 15.934], [10.02, 5.765, 23.383], [6.022, 5.764, 21.782], [6.064, 0.513, 23.749], [3.269, 0.474, 18.59], [1.975, 4.077, 20.046], [8.872, 7.516, 23.81], [4.723, 4.151, 19.882], [8.875, 0.522, 23.809], [2.019, 7.211, 20.155], [8.873, 4.014, 23.805], [4.77, 9.26, 23.373], [9.363, 9.531, 19.932], [0.771, 9.258, 21.798], [9.245, 9.512, 17.862], [0.587, 2.375, 19.61], [1.516, 6.242, 14.072], [0.815, 4.017, 23.748], [7.078, 2.463, 18.154], [5.626, 1.668, 13.706], [5.872, 0.055, 16.238], [3.299, 9.262, 21.985], [7.813, 2.354, 15.118], [9.805, 5.467, 17.793], [3.262, 4.157, 18.403], [8.551, 2.266, 21.986], [0.815, 0.515, 23.748], [7.437, 7.515, 22.276], [2.996, 0.492, 16.496], [3.623, 7.513, 23.8], [10.022, 9.264, 23.385], [5.836, 5.879, 19.628], [8.55, 9.267, 21.998], [3.296, 5.764, 21.984], [5.958, 9.15, 19.659], [0.778, 2.264, 21.792], [4.194, 2.327, 18.346], [3.043, 4.618, 16.215], [0.77, 5.768, 21.796], [3.302, 2.262, 21.991], [6.064, 4.02, 23.748], [5.752, 2.397, 19.646], [3.624, 0.511, 23.804], [3.064, 7.551, 18.494], [4.687, 7.596, 19.935], [7.185, 4.053, 20.181], [0.098, 1.039, 15.973], [7.438, 0.516, 22.281], [4.358, 5.904, 18.165], [8.549, 5.766, 21.995], [6.063, 7.51, 23.744], [8.46, 4.014, 18.588], [7.435, 4.016, 22.276], [8.674, 7.303, 17.803], [4.77, 2.263, 23.38], [9.643, 2.476, 18.038], [6.024, 2.27, 21.797], [4.487, 9.18, 17.975], [0.814, 7.516, 23.757], [6.024, 9.259, 21.791], [2.186, 4.013, 22.275], [2.187, 0.512, 22.277], [7.296, 5.753, 18.148], [6.866, 10.092, 12.781], [2.229, 7.606, 16.36], [4.334, 10.085, 13.961], [0.988, 10.449, 12.946], [3.957, 3.843, 14.923], [8.361, 1.17, 16.849], [10.136, 0.706, 20.007], [0.738, 9.415, 16.587], [7.545, 0.002, 20.057], [4.952, 0.445, 19.801], [9.991, 7.436, 16.24], [3.157, 8.111, 14.467], [8.633, 8.732, 11.449], [1.546, 9.67, 14.472], [1.763, 2.583, 17.843], [2.16, 0.994, 20.104], [1.775, 5.795, 18.071], [1.277, 2.416, 16.029], [1.971, 9.317, 11.894], [4.348, 1.044, 15.448], [5.503, 4.808, 11.973]]}, "structure_after_r2SCAN": {"cell_angstrom": [10.5, 10.5, 29.0], "elements": "Si O O O O O O Si O Si O O Si O Si Si O O O O O O O Si O Si Si Si O Si O O Si O Si O O O Si Si O O O O O O Si Si O O O O O O Si Si O O O O O Si Si O O O O Si O Si O Si Hf O O Hf O O Hf Hf Hf O O Hf O O Hf O O O O O O Hf Hf O O Hf O O O O O O O O Hf O O Hf O O Hf Hf O O Hf O O O O O O Hf O Hf O O O Hf O O O Hf Hf Hf Hf O O O O O Hf Hf O O O O Ti Ti Tb O Tb O O O Tb O O O O O Ti O Ti Tb", "tags": "1110101010101110100110010101011000111110100101100001110011010011010000012111122211122211212122121112111211122212212212112221211112122121212122221111111111111111111111", "positions_angstrom": [[6.844, 3.13, 14.041], [3.952, 8.729, 10.097], [1.565, 4.563, 11.87], [4.388, 4.452, 6.076], [2.483, 7.046, 11.61], [7.135, 4.186, 6.008], [1.332, 1.896, 12.241], [8.097, 5.47, 6.384], [4.64, 3.284, 11.075], [2.338, 1.19, 5.82], [6.127, 1.474, 9.773], [5.652, 2.505, 7.453], [5.259, 7.854, 9.654], [7.772, 6.365, 10.153], [5.704, 9.384, 16.6], [0.326, 8.301, 8.445], [9.705, 10.496, 12.998], [5.387, 7.601, 8.053], [7.51, 8.94, 6.986], [9.845, 3.42, 11.358], [2.884, 2.767, 14.65], [2.685, 3.723, 7.788], [7.8, 0.941, 7.577], [0.941, 3.157, 11.295], [9.202, 10.196, 5.431], [8.354, 2.873, 11.234], [0.176, 9.542, 5.762], [2.246, 5.809, 12.67], [9.549, 5.746, 5.683], [4.664, 1.835, 10.444], [5.135, 8.368, 15.526], [5.148, 8.707, 5.791], [6.307, 1.23, 8.225], [0.181, 9.492, 7.377], [2.503, 8.428, 10.746], [5.979, 4.517, 14.096], [9.345, 8.2, 9.121], [5.184, 6.537, 10.542], [7.412, 5.095, 9.126], [5.132, 10.328, 6.048], [10.012, 7.93, 19.349], [1.743, 5.409, 5.848], [5.978, 4.854, 8.289], [3.738, 5.338, 13.18], [0.517, 6.892, 7.655], [3.496, 1.657, 9.357], [5.458, 0.51, 12.926], [0.481, 6.482, 6.081], [0.49, 7.967, 5.295], [2.345, 2.781, 5.362], [3.814, 0.568, 5.502], [6.654, 8.696, 9.895], [1.463, 8.443, 9.525], [7.471, 3.391, 12.499], [2.765, 4.144, 6.218], [6.256, 7.944, 6.723], [7.626, 3.76, 10.041], [8.379, 1.238, 11.148], [8.501, 5.274, 7.959], [4.627, 0.67, 11.569], [6.557, 0.323, 5.385], [7.849, 10.387, 6.316], [8.381, 10.357, 12.068], [6.978, 8.916, 17.514], [1.267, 0.123, 5.19], [1.227, 2.784, 9.715], [5.297, 0.058, 7.673], [2.272, 2.344, 8.533], [1.971, 1.234, 7.403], [5.749, 4.013, 6.899], [7.004, 6.656, 6.104], [8.107, 8.013, 10.126], [10.163, 2.742, 23.271], [7.473, 8.094, 20.032], [0.562, 4.375, 15.572], [0.664, 6.247, 19.616], [2.093, 9.763, 18.344], [3.765, 4.491, 23.698], [2.323, 7.99, 22.176], [4.914, 6.239, 23.264], [1.001, 6.295, 16.116], [10.011, 4.54, 19.942], [5.092, 3.003, 15.846], [10.161, 6.241, 23.28], [6.163, 6.24, 21.679], [6.205, 0.989, 23.646], [3.403, 0.907, 18.521], [2.105, 4.529, 19.957], [9.014, 7.992, 23.707], [4.848, 4.604, 19.794], [9.017, 0.998, 23.706], [2.162, 7.65, 20.059], [9.014, 4.49, 23.702], [4.912, 9.737, 23.27], [9.526, 9.966, 19.861], [0.913, 9.735, 21.695], [9.385, 9.927, 17.788], [0.71, 2.832, 19.524], [1.624, 6.522, 14.004], [0.956, 4.493, 23.644], [7.194, 2.924, 18.068], [5.702, 1.962, 13.645], [5.966, 0.436, 16.133], [3.441, 9.738, 21.882], [7.921, 2.644, 15.068], [9.941, 5.903, 17.694], [3.395, 4.596, 18.323], [8.692, 2.742, 21.882], [0.957, 0.991, 23.644], [7.578, 7.992, 22.173], [3.068, 0.872, 16.436], [3.765, 7.989, 23.697], [10.164, 9.741, 23.282], [5.975, 6.329, 19.528], [8.691, 9.744, 21.895], [3.437, 6.24, 21.881], [6.11, 9.608, 19.556], [0.92, 2.74, 21.689], [4.318, 2.765, 18.256], [3.19, 5.028, 16.143], [0.911, 6.244, 21.693], [3.444, 2.738, 21.888], [6.206, 4.496, 23.645], [5.873, 2.856, 19.552], [3.766, 0.988, 23.701], [3.21, 7.976, 18.41], [4.838, 8.053, 19.839], [7.309, 4.518, 20.077], [0.196, 1.433, 15.898], [7.579, 0.992, 22.178], [4.503, 6.339, 18.073], [8.69, 6.243, 21.892], [6.205, 7.986, 23.64], [8.592, 4.461, 18.491], [7.576, 4.493, 22.173], [8.814, 7.747, 17.713], [4.912, 2.74, 23.277], [9.776, 2.921, 17.948], [6.166, 2.746, 21.694], [4.625, 9.595, 17.868], [0.955, 7.992, 23.654], [6.166, 9.736, 21.688], [2.327, 4.489, 22.172], [2.328, 0.988, 22.174], [7.439, 6.206, 18.06], [6.916, 10.304, 12.799], [2.358, 8.001, 16.278], [4.384, 10.403, 13.966], [1.033, 10.676, 12.87], [4.062, 4.191, 14.871], [8.477, 1.529, 16.862], [10.264, 1.158, 19.907], [0.886, 9.833, 16.522], [7.697, 0.456, 19.932], [5.089, 0.887, 19.705], [10.137, 7.865, 16.148], [3.282, 8.398, 14.382], [8.598, 8.868, 11.427], [1.658, 9.982, 14.374], [1.882, 3.029, 17.75], [2.298, 1.457, 20.008], [1.912, 6.221, 17.985], [1.348, 2.83, 15.964], [2.007, 9.57, 11.78], [4.415, 1.395, 15.378], [5.58, 4.942, 11.884]]}, "notes_on_the_results": {"known_limit": "Where our DFT code holds a lanthanide's 4f shell in the core, it uses pslibrary's PAW files with an added f projector. That projector was set by agreement with VASP, so a repeat in VASP isn't wholly independent. "}, "run_times": ["melt and quench of 2 cells with the learned potential PET-MAD, 64 runs (166 atoms): 2,041 to 7,983 s each on 4 vCPUs (AMD EPYC, Intel Xeon).", "r²SCAN relaxation in our DFT code, 128 runs (166 atoms): 125 to 1,268 s each on 16 vCPUs (AMD EPYC, Intel Xeon).", "HSE06 single point in our DFT code, 4 runs (166 atoms): 578 to 921 s each on 16 vCPUs (AMD EPYC, Intel Xeon)."]}